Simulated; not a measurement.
{"formula": "Tb3NS3", "space_group": "Pnma", "property": "Bader charges", "method": {"name": "r²SCAN, with Bader's analysis of the density", "program": "our DFT code", "known_error": "In our tests on ten compounds of lanthanides with 4f in the core, our DFT code's charge on the lanthanide was 0.03 to 0.08 e higher than VASP's, and no other element's differed by more."}, "notes": ["Sites are numbered by element in the order of the structure's list, and are given only where an element's atoms differ by 0.05 e or more.", "A Bader charge is not an oxidation state: in a salt it's usually smaller, and in an alloy it also counts how the atoms share the space.", "Our own script averages the atoms' charges, and gives any maximum of the density on a bond between two like atoms of a non-metal or metalloid to those atoms.", "The remaining notes are on the crystal's structure and ground state.", "Tb is calculated as trivalent, with its 4f electrons held in the core, so their moment and levels are left out. Its PAW file is pslibrary's, regenerated with an added f projector that was set by agreement with VASP.", "The gap in r²SCAN is typically 20 to 30% too narrow, by our tests."], "caution": "The crystal's structure or ground state is in some doubt; see the notes after the results.", "structure": {"cell": {"a": 11.979, "b": 3.843, "c": 12.904}, "sites": [["Tb", "4c", 0.048, 0.25, 0.1434], ["Tb", "4c", 0.0668, 0.25, 0.6317], ["Tb", "4c", 0.2115, 0.25, 0.86], ["N", "4c", 0.0349, 0.25, 0.7982], ["S", "4c", 0.0931, 0.25, 0.4], ["S", "4c", 0.2759, 0.25, 0.1919], ["S", "4c", 0.3671, 0.25, 0.4908]], "relaxed_in": "r²SCAN", "starting_structure": "a calculated one from the Materials Project"}, "values": {"mean_charges_e": {"Tb": 1.95, "N": -1.75, "S": -1.37}, "charges_of_unlike_sites_e": {"S1": -1.4, "S2": -1.37, "S3": -1.33}, "mean_basin_volumes_Å3": {"Tb": 16.1, "N": 15.6, "S": 28.2}}, "ground_state": {"method": "r²SCAN", "program": "our DFT code", "energy_above_hull_meV_per_atom": 3, "magnetic_order_without_4f_moments": "none"}, "notes_on_the_results": {"notes": ["The remaining notes are on the crystal's structure and ground state.", "Learned potentials relaxed some other structures of this formula and put them higher, and DFT didn't calculate them, so one may still be lower."]}, "run_times": {"this_property": ["Our DFT code, r²SCAN single point with Bader charges (28 atoms, 84 k-points): 27 s on 16 vCPUs (Intel Xeon)."]}}